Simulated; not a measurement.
{"what": "The passage of one Pb atom through monolayer 1H-MoS₂ with O in place of both S atoms of one column.", "series": ["Metals through monolayer 1H-MoS₂ with O in place of both S atoms of one column (the metal changes)", "Pb through openings in monolayer 1H-MoS₂ (the opening changes)"], "method": "Plane-wave PAW DFT in our DFT code, with a smooth cutoff about 540 eV, Gaussian smearing of 0.01 eV, a dipole correction and a search for lower electronic states at each minimum and top. Structures, and every value that names no other method, are from r²SCAN+rVV10 on Γ alone, at its own lattice constant. The values of HSE06+rVV10, rev-vdW-DF2, RPBE are single points at those structures, and not their own minima or saddles. HSE06's rVV10 has our DFT code's own fitted damping. RPBE has no dispersion. Each value under energies includes the change that r²SCAN+rVV10 gave on a Γ-centred 3×3 k-mesh. The periodic cell is neutral, with one guest, and the sheet free-standing, with no substrate, metal film or field. Energies are static, with no zero-point or thermal terms, and with collinear spin and no spin–orbit coupling.", "search": "The learned potential PET-MAD-S 1.6 proposed the structures: it dropped the atom on up to ten spots of each face (or of one, where they're alike) and put it at 16 random places in the sheet, all within 2.4 Å of the defect's middle, and relaxed 9 ways through, of which 3 had their minima relaxed in DFT. The minima and tops given here were then relaxed in r²SCAN+rVV10, with every atom free and the cell fixed, the tops by a climbing elastic band. The atom was also dropped into the widest channel in r²SCAN+rVV10 itself. The path is the lowest over all those hops, which may be joined through copies by symmetry. Hops that looked far lower than the highest weren't climbed. No path was tried on which the atom stays behind in place of one of the sheet's, so a lower route may exist.", "lab_check": "The barriers are unchecked, as we found no measured one for a metal's passage through a known opening. Against related measurements, mostly on supported sheets or bulk crystals, r²SCAN+rVV10 missed two of our marks. Taking a top under the free atom's energy plus 0.3 eV as passable, it gave 4 of 5 reported outcomes (3 of them inferred with DFT's help), but not the only one that was blocked, Au at bilayer silica. For K on graphene it gave a binding 46% (0.46 eV) stronger, and a height just over 7% lower, than those on graphite, against marks of 25% and 7%. It met our marks on 6 bond lengths in graphene's holes (1.2% off on average; 4 are EXAFS fits of N-doped carbon powders) and on adatoms' sites and magnetism (5 of 6 right, but not Co's site).", "known_errors": "The search can miss a lower path or minimum. A second one, with other random starts and twice the effort, moved 5 of 58 random cases' barriers by over 0.1 eV: one down by 0.4 eV (53%), and four up by 8 to 14%. Another learned potential led DFT to a barrier over 0.1 eV lower in 2 of 27 (by 4 to 5%), and to such a deeper minimum in 1 of 28 (by 7% of its binding). Cells about twice as large moved 10 barriers by 0.05 eV on average (1.5% of their mean, but 45% of the smallest), and their binding energies by up to 7%, though the cases that depend most on the k-mesh weren't among them. In 4 cases VASP, on the same structures, differed by up to 0.02 eV in the barrier (at most 8%) and up to 0.13 eV in the binding energy (29% of that one).", "definitions": "A minimum counts if the guest has pulled none of the sheet's atoms from its place and lies within 3.2 Å of the defect's axis, or else only where no other was found. A landing is the lowest such one that an atom dropped from that side relaxed into, which can lie within the sheet, or at which the proposed paths stopped at over 2.1 Å from the middle on that side, if the way from there has the same top. A barrier is the path's top over that landing, so it leaves out the energy to get away again afterwards. The binding energy is the free atom's and the empty sheet's, less that of the deepest minimum that counts, which needn't lie on the path. A height is over the sheet's middle plane, as that lies about the atom. The solid metal is fcc Pb.", "empty_sheet": {"cell": "Mo27S52O2", "unstrained_lattice_constant_A": 3.172, "faces_are_alike": true, "widest_straight_channel_radius_to_the_nuclei_A": 1.77, "cell_moment_muB": {"r²SCAN+rVV10": 0.0, "HSE06+rVV10": 0.0, "rev-vdW-DF2": 0.0, "RPBE": 0.0}, "highest_filled_and_lowest_empty_level_from_the_upper_vacuum_eV": {"r²SCAN+rVV10": [-6.11, -4.48], "HSE06+rVV10": [-6.43, -4.36]}, "about": "This is the lowest form that was found from starts near the plain cut. One whose atoms have hopped to other sites could be lower.", "largest_move_as_the_opening_relaxed_A": 0.16}, "free_atom_moment_muB": {"r²SCAN+rVV10": 2.0, "HSE06+rVV10": 2.0, "rev-vdW-DF2": 2.0, "RPBE": 2.0}, "outcome": "In r²SCAN+rVV10 the cell's moment is 2 μB at the upper landing and 0 at the top, so the barrier assumes that the spin changes freely on the way.", "energies": {"barrier_from_above_eV": {"r²SCAN+rVV10": 6.91, "HSE06+rVV10": 5.84, "rev-vdW-DF2": 6.89, "RPBE": 7.36}, "binding_energy_eV": {"r²SCAN+rVV10": 1.32, "HSE06+rVV10": 1.28, "rev-vdW-DF2": 1.36, "RPBE": 0.6}, "top_over_the_free_atom_eV": {"r²SCAN+rVV10": 5.59, "HSE06+rVV10": 4.56, "rev-vdW-DF2": 5.53, "RPBE": 6.76}, "deepest_minimum_over_the_solid_metal_eV": {"r²SCAN+rVV10": 1.78}, "top_over_the_solid_metal_eV": {"r²SCAN+rVV10": 8.69}, "deepest_minimum_over_an_adatom_on_the_perfect_sheet_eV": {"r²SCAN+rVV10": -0.21, "HSE06+rVV10": -0.17, "rev-vdW-DF2": -0.2, "RPBE": -0.01}, "top_over_an_adatom_on_the_perfect_sheet_eV": {"r²SCAN+rVV10": 6.7, "HSE06+rVV10": 5.67, "rev-vdW-DF2": 6.69, "RPBE": 7.35}}, "agreement": {"barrier_from_above": "The 4 functionals span 1.52 eV (22% of r²SCAN+rVV10's value), and agree on the sign.", "binding_energy": "The 4 functionals span 0.76 eV (58% of r²SCAN+rVV10's value), and agree on the sign.", "top_over_the_free_atom": "The 4 functionals span 2.20 eV (39% of r²SCAN+rVV10's value), and agree on the sign."}, "rates": {"about": "log₁₀ of the passages a second of an atom at the upper landing, by Arrhenius's law with an assumed, and not calculated, attempt frequency of 10¹³ per second. It leaves out getting away on the far side, and the atom's leaving by easier ways.", "at_100_C": {"r²SCAN+rVV10": -80.3, "HSE06+rVV10": -65.9, "rev-vdW-DF2": -80.1, "RPBE": -86.4, "spread_in_decades": 20.5}, "at_400_C": {"r²SCAN+rVV10": -38.7, "HSE06+rVV10": -30.7, "rev-vdW-DF2": -38.6, "RPBE": -42.1, "spread_in_decades": 11.4}}, "landing_from_above": {"height_A": 3.5, "nearest_neighbours_A": {"O": [2.31]}, "guest_hirshfeld_moment_muB": 1.1, "guest_bader_charge_e": 0.56, "largest_move_of_a_sheet_atom_A": 0.04, "cell_moment_muB": {"r²SCAN+rVV10": 2.0, "HSE06+rVV10": 2.0, "rev-vdW-DF2": 2.0, "RPBE": 2.0}, "highest_filled_and_lowest_empty_level_from_the_upper_vacuum_eV": {"r²SCAN+rVV10": [-4.38, -4.23], "HSE06+rVV10": [-4.47, -4.12]}}, "top_of_the_path": {"height_A": 0.0, "nearest_neighbours_A": {"O": [2.1, 2.11], "Mo": [2.46, 2.74, 2.74]}, "guest_hirshfeld_moment_muB": 0.0, "guest_bader_charge_e": 0.99, "sheet_bonds_opened": ["Mo–O from 2.06 to 4.33 Å", "Mo–O from 2.06 to 4.33 Å"], "sheet_bonds_made": ["Mo–S from 4.10 to 2.49 Å", "Mo–S from 4.10 to 2.49 Å"], "largest_move_of_a_sheet_atom_A": 1.77, "cell_moment_muB": {"r²SCAN+rVV10": 0.0, "HSE06+rVV10": 0.0, "rev-vdW-DF2": 0.0, "RPBE": 0.0}, "highest_filled_and_lowest_empty_level_from_the_upper_vacuum_eV": {"r²SCAN+rVV10": [-5.43, -4.77], "HSE06+rVV10": [-5.82, -4.64]}, "energy_of_bending_the_sheet_alone_eV": 7.92}, "path": {"about": "From above to below, in r²SCAN+rVV10, without the finer mesh. Energies count from the landing from above, and the images' include the smearing's entropy.", "steps": [{"minimum_eV": 0.0, "height_A": 3.5, "nearest_neighbours_A": {"O": [2.31]}}, {"hop": "climbed", "top_eV": 6.85, "images_height_A": [3.5, 2.84, 2.75, 1.42, 0.0, -1.46, -2.78, -2.99, -3.5], "images_eV": [0.0, 0.41, 3.46, 6.07, 6.85, 6.01, 3.64, 0.76, 0.0], "images_cell_moment_muB": [2.0, 0.0, 0.0, 0.0, 0.0, 0.0, 0.0, 2.0, 2.0]}, {"minimum_eV": 0.0, "height_A": -3.5, "nearest_neighbours_A": {"O": [2.31]}}], "crosses_this_far_from_the_axis_A": 1.0, "higher_paths_tops_eV": [7.11, 7.67]}, "structures": {"about": "Cartesian positions in Å, from r²SCAN+rVV10, of the guest and of 24 of the sheet's atoms about its way.", "cell": [[14.276, 8.242, 0.0], [-14.276, 8.242, 0.0], [0.0, 0.0, 17.0]], "empty": ["Mo 3.14 -1.81 0.00", "Mo 1.46 0.84 0.00", "S 3.10 0.01 1.55", "S 3.10 0.01 -1.55", "Mo -1.46 0.84 0.00", "O 0.00 0.00 1.17", "O 0.00 0.00 -1.17", "Mo -3.16 3.63 0.00", "S -1.56 2.68 1.55", "S -1.56 2.68 -1.55", "Mo 0.00 3.63 0.00", "S 1.56 2.68 1.55", "S 1.56 2.68 -1.55", "Mo 3.16 3.63 0.00", "Mo -1.57 -4.55 0.00", "Mo -3.14 -1.81 0.00", "S -1.54 -2.69 1.55", "S -1.54 -2.69 -1.55", "Mo 0.00 -1.69 0.00", "S 1.54 -2.69 1.55", "S 1.54 -2.69 -1.55", "Mo -4.72 0.92 0.00", "S -3.10 0.01 1.55", "S -3.10 0.01 -1.55"], "landing_from_above": ["Pb -0.03 0.02 3.51", "Mo 3.14 -1.81 -0.01", "Mo 1.49 0.86 -0.03", "S 3.09 0.02 1.55", "S 3.12 0.01 -1.57", "Mo -1.49 0.86 -0.03", "O 0.00 0.00 1.20", "O 0.00 0.00 -1.14", "Mo -3.16 3.63 0.00", "S -1.56 2.67 1.55", "S -1.57 2.69 -1.57", "Mo 0.00 3.62 -0.01", "S 1.56 2.67 1.55", "S 1.57 2.69 -1.57", "Mo 3.16 3.63 0.00", "Mo -1.57 -4.55 0.00", "Mo -3.13 -1.81 -0.01", "S -1.53 -2.68 1.55", "S -1.55 -2.71 -1.57", "Mo 0.00 -1.72 -0.03", "S 1.53 -2.68 1.55", "S 1.55 -2.71 -1.57", "Mo -4.73 0.92 0.00", "S -3.09 0.02 1.55", "S -3.12 0.01 -1.57"], "top_of_the_path": ["Pb -0.87 0.50 0.00", "Mo 3.31 -1.91 0.00", "Mo 1.86 0.72 0.00", "S 3.36 -0.09 1.60", "S 3.36 -0.09 -1.60", "Mo -3.00 1.73 0.00", "O 0.59 -0.34 1.26", "O 0.59 -0.34 -1.26", "Mo -3.19 4.16 0.00", "S -1.69 3.03 1.58", "S -1.68 3.03 -1.58", "Mo 0.03 3.73 0.00", "S 1.57 2.63 1.53", "S 1.57 2.63 -1.53", "Mo 3.15 3.59 0.00", "Mo -1.53 -4.52 0.00", "Mo -3.22 -1.89 0.00", "S -1.49 -2.68 1.53", "S -1.49 -2.68 -1.53", "Mo 0.31 -1.97 0.00", "S 1.76 -2.86 1.60", "S 1.76 -2.86 -1.60", "Mo -5.20 0.69 0.00", "S -3.47 -0.06 1.58", "S -3.47 -0.06 -1.58"]}, "run_times": ["relaxation with r²SCAN+rVV10 in our DFT code (3 atoms): 6 s on 8 vCPUs (AMD EPYC).", "starting structures, relaxed by the learned potential PET-MAD-S 1.6 (81 atoms): 46 s on 4 vCPUs (AMD EPYC).", "r²SCAN+rVV10 relaxations in our DFT code, with searches for lower electronic states, 9 runs (81 to 82 atoms): 117 to 1,186 s each on 16 vCPUs (AMD EPYC, Intel Xeon).", "a search for resting places and paths, by the learned potential PET-MAD-S 1.6 (82 atoms): 1,243 s on 8 vCPUs (AMD EPYC).", "r²SCAN+rVV10 climbing elastic band in our DFT code, with a search for lower electronic states at its top, 3 runs (82 atoms): 2,136 to 3,807 s each on 16 vCPUs (AMD EPYC, Intel Xeon).", "single points in our DFT code, with searches for lower electronic states, by r²SCAN+rVV10, rev-vdW-DF2, RPBE, 4 runs (1 to 82 atoms): 237 to 2,708 s each on 16 vCPUs (AMD EPYC, Intel Xeon).", "HSE06+rVV10 single point in our DFT code, started from r²SCAN+rVV10's, with searches for lower electronic states, 3 runs (1 to 82 atoms): 38 to 92 s each on one H100.", "single points in our DFT code, with searches for lower electronic states, by r²SCAN+rVV10 (81 atoms): 266 s on 16 vCPUs (AMD EPYC 9755).", "HSE06+rVV10 single point in our DFT code, started from r²SCAN+rVV10's, with searches for lower electronic states (81 atoms): 44 s on one H200.", "r²SCAN+rVV10 relaxation of the solid metal in our DFT code (1 atoms): 9 s on 8 vCPUs (AMD EPYC)."]}